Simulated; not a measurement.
{"formula": "Cs2CeCl6", "space_group": "P-3m1", "property": "band gap under pressure", "method": {"name": "r²SCAN+rVV10, from cells of slightly less and more volume with the shape and atoms relaxed, at 0 K", "program": "dft", "known_error": "In our tests of r²SCAN on nine mostly stiff crystals without moments, the gap's dE/d ln V was on average 1.0 eV from the measured one and its dE/dP 7 meV per GPa, though a soft crystal's error per GPa can be many times that."}, "notes": ["The remaining notes are on the crystal's structure and ground state.", "The gap of a halide in r²SCAN+rVV10 is typically 25 to 35% too narrow, by our tests."], "caution": "Some of these results are doubtful; see the notes after them.", "values": {"gap_slope_with_pressure_meV_per_GPa": 11.6, "gap_slope_with_log_volume_eV": -0.21, "least_direct_gap_slope_with_log_volume_eV": -0.22, "hydrostatic_bulk_modulus_GPa": 17.8}, "structure": {"cell": {"a": 7.43, "c": 5.969}, "sites": [["Cs", "2d", "1/3", "2/3", 0.2633], ["Ce", "1a", 0, 0, 0], ["Cl", "6i", 0.1696, 0.8304, 0.757]], "relaxed_in": "r²SCAN+rVV10", "starting_structure": "a calculated one from the Materials Project"}, "ground_state": {"method": "r²SCAN+rVV10", "program": "dft", "energy_above_hull_meV_per_atom": 0, "band_gap_eV": 1.86, "magnetic_order": "none"}, "notes_on_the_results": {"notes": ["With 2% less and more volume (steps of 0.02 in ln V), and the shape and atoms relaxed, the pressure changes by +0.38 and −0.33 GPa, which is a bulk modulus of 17.8 GPa. Each 1% of volume changes a by 0.30% and c by 0.39%.", "The r²SCAN+rVV10 gap changes by +5 meV when squeezed and by −4 meV when stretched, so dE/d ln V is −0.21 eV and dE/dP is 11.6 meV per GPa.", "The gap stays direct, so the least direct gap has nearly the same slope.", "A slope of under 1 eV in the volume is within the method's error, so even its sign is unsure."]}, "run_times": {"this_property": ["r²SCAN+rVV10 relaxation in a fixed cell, 5 runs (9 atoms, 175 k-points): from 18 s (2 steps) to 29 s (4 steps) on 16 vCPUs (AMD EPYC), summing to 2.0 min.", "r²SCAN+rVV10 single point with band energies, 3 runs (9 atoms, 36 k-points, bands at 34 k-points): 27 to 35 s each on 4 vCPUs (AMD EPYC), summing to 95 s.", "Together these used 39 vCPU-minutes."]}}